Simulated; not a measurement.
{"layers_of": "PhEt", "formula": "C8H10", "series": "Only the coverage changes.", "abbreviations": {"PhEt": "ethylbenzene, C8H10"}, "face": "Ru(10-15)", "about": "Part of a network of reactions for the thermal atomic layer deposition of Ru on itself. The slab was cut from the crystal at rev-vdW-DF2's lattice (a = 2.711, c = 4.276 Å), and is 7.2 Å thick, with its lowest 50% of atoms held. It has narrow (0001) terraces, between steps of both close-packed sorts. In rev-vdW-DF2's tests of this slab with Cl, CO and an adatom, a finer k-mesh than the energies' moved an energy of adsorption by up to 0.01 eV (0.6%), a wider cell (where the site was the same) by 0.01 eV (0.6%), and more held layers by 0.13 eV (7.0%), where the percentages are of those energies' mean size.", "method": "Plane-wave PAW DFT in our DFT code. rev-vdW-DF2 made the structures and vibrations, from starts that learned potentials proposed, and r²SCAN+rVV10, optB88-vdW and RPBE are single points on those structures. optB88-vdW is close kin to rev-vdW-DF2, so their agreement shows little. RPBE has no dispersion, so it binds large fragments too weakly, to the slab and to each other. A star marks what is adsorbed. Energies are electronic, with no zero-point energy unless they say so. PET-MAD ran with D3 dispersion. The slab is Ru100, with its lowest 50 atoms held, in a cell of 1.69 nm² by 27.5 Å, with a dipole correction. Its k-mesh is 2×2 shifted for structures and 2×2 shifted for energies, which are extrapolated from a Gaussian smearing of 0.2 eV. Each energy had a search for lower electronic states. rev-vdW-DF2's also tested for a magnet, and the other methods have spin only where it found one. Each layer is the lowest that was found with every copy whole and touching the slab, and with no atom of the slab over about 1.8 Å from its site. It has to repeat with the cell, so an order that doesn't fit is missed. Copies may not come within bonding distance, of about 1.25 single bonds, except by metal, Si or B atoms, or as bare P. Nothing here tests a layer against breaking up, or against a compound of the film. The cell holds only a few copies, and some counts can't pack evenly in it. So where the binding jumps, and by how much, depends on the cell as well as on the ligand. ", "known_errors": ["Against 9 binding energies of H, O and small molecules on Ru, Rh and Ir, derived from measurements, the mean absolute error was 0.33 eV (29% of the mean size) in rev-vdW-DF2, 0.49 (43%) in r²SCAN+rVV10, 0.33 (29%) in optB88-vdW and 0.29 (25%) in RPBE. In rev-vdW-DF2, all of them were too strong. RPBE's error is mostly that of NH₃ and two alkanes, which it binds too weakly or not at all. In rev-vdW-DF2, 7 differences between them of over 0.2 eV (0.61 on average) were 25% off, and 100% had the right sign. So rev-vdW-DF2 missed our pass mark (0.2 eV and 25%, with differences under 50% off and 85% right in sign). Trends between faces are barely tested. No measured case had a halogen, a precursor or a large ligand, or was on Mo or a compound.", "Against the 7 densest layers seen in vacuum on Ru and Rh, the mean absolute error was 0.10 of a layer (17% of the mean size) in rev-vdW-DF2, 0.14 (23%) in r²SCAN+rVV10, 0.10 (17%) in optB88-vdW and 0.08 (14%) in RPBE. Ours end where one more molecule binds by under 30 kT, partly at assumed temperatures, and Cl's and Br's were 56% and 31% too dense in rev-vdW-DF2, though slow sticking may limit the measured ones. Against 2 measured falls of binding with coverage on Ru, the mean absolute error was 0.18 eV (41% of the mean size) in rev-vdW-DF2, 0.15 (34%) in r²SCAN+rVV10, 0.18 (40%) in optB88-vdW and 0.07 (16%) in RPBE. So rev-vdW-DF2 met our pass mark (20% in the layers, and 0.2 eV and 50% in the falls). No measured case was of a large ligand, or on Mo or a compound.", "For 42 random fragments and faces, a search twice as long from another seed differed by 0.010 eV a copy on average over 216 counts (4% of their mean change with coverage), and 0.24 at worst, where no atom of the slab had moved by over 0.8 Å. Where one had, it was 0.037 eV a copy on average over 69 counts (11% of their mean change with coverage), and 0.23 at worst.", "In 54 random cases with no spin in the narrower cells, VASP's r²SCAN+rVV10 gave the changes in a copy's mean energy with coverage within 0.011 eV of this program's on average (2.4% of their mean size), and 0.05 eV at worst."], "search": "At each count the learned potential PET-MAD began 64 to 96 relaxations, of ordered and random arrangements and of changes to the lowest. Another learned potential also ranked the lowest, with short anneals. DFT relaxed up to 5 of each count, and a lower one may exist.", "reaction": "PhEt(g) → PhEt*", "how_to_read": "A further copy's energy is the mean for those added since the row before. Structures have z from the clean slab's highest atom, and leave out H. Distances between copies leave out H.", "clean_face_in_rev-vdW-DF2": {"sides_Å": [[14.21, 0.0], [-6.46, 11.91]], "repeats_of_its_smallest_cell": 5, "work_function_eV": 4.87, "highest_atoms_Å": "Ru 11.88 3.36 -2.30; Ru 13.17 0.98 -2.30; Ru 8.00 10.51 -2.30; Ru 9.29 8.12 -2.30; Ru 10.59 5.74 -2.30; Ru -1.70 11.42 -1.58; Ru -0.40 9.03 -1.58; Ru 0.89 6.65 -1.58; Ru 2.18 4.27 -1.59; Ru 3.47 1.89 -1.58; Ru 10.59 1.12 -1.50; Ru 5.42 10.65 -1.49; Ru 6.71 8.26 -1.49; Ru 8.00 5.88 -1.50; Ru 9.29 3.50 -1.49; Ru -3.00 9.17 -0.91; Ru -1.71 6.79 -0.91; Ru -0.42 4.40 -0.91; Ru 0.88 2.02 -0.91; Ru -4.29 11.55 -0.91; Ru 7.97 1.24 -0.76; Ru 2.80 10.77 -0.77; Ru 4.09 8.39 -0.77; Ru 5.38 6.01 -0.77; Ru 6.68 3.62 -0.77; Ru 12.59 2.20 -0.15; Ru 7.42 11.73 -0.15; Ru 8.71 9.35 -0.15; Ru 10.01 6.97 -0.15; Ru 11.30 4.59 -0.15; Ru 0.31 10.96 0.00; Ru 1.61 8.58 0.00; Ru 2.90 6.20 0.00; Ru 4.19 3.81 0.00; Ru 5.48 1.43 0.00"}, "layers": [{"copies": 1, "per_nm²": 0.6, "each_further_copy_eV": {"rev-vdW-DF2": -2.76, "r²SCAN+rVV10": -3.15, "optB88-vdW": -2.59, "RPBE": -0.89, "range": "2.26 eV, 96% of their mean size (0.56 eV without RPBE)", "signs": "agree"}, "in_rev-vdW-DF2": {"copies_by_their_bonds": {"C to 1 Ru (×6)": 1}, "bonds_to_the_slab_Å": {"C–Ru": "2.15 to 2.41"}, "mean_bader_charge_e": -0.32, "work_function_eV": 4.27, "largest_move_of_a_slab_atom_Å": 0.06, "structure_Å": "C -5.48 10.36 3.94; C -6.05 10.32 2.51; C -6.37 11.69 1.97; C -7.71 12.20 1.98; C -7.96 13.63 2.02; C -6.89 14.53 1.73; C -5.56 14.01 1.38; C -5.34 12.59 1.54"}}, {"copies": 2, "per_nm²": 1.2, "each_further_copy_eV": {"rev-vdW-DF2": -2.34, "r²SCAN+rVV10": -2.78, "optB88-vdW": -2.32, "RPBE": -0.24, "range": "2.54 eV, 132% of their mean size (0.46 eV without RPBE)", "signs": "agree"}, "mean_of_all_copies_eV": {"rev-vdW-DF2": -2.55, "r²SCAN+rVV10": -2.97, "optB88-vdW": -2.46, "RPBE": -0.57}, "in_rev-vdW-DF2": {"copies_by_their_bonds": {"C to 1 Ru (×5)": 2}, "bonds_to_the_slab_Å": {"C–Ru": "2.16 to 2.49"}, "to_the_nearest_other_copy_Å": "3.40", "mean_bader_charge_e": -0.27, "work_function_eV": 3.91, "largest_move_of_a_slab_atom_Å": 0.11, "structure_Å": "C 0.98 3.93 2.70; C 1.22 2.44 2.47; C 0.01 1.59 2.17; C -1.31 2.13 2.13; C -2.41 1.28 1.76; C -2.16 -0.13 1.60; C -0.91 -0.71 1.95; C 0.21 0.18 2.09; C -2.94 9.70 2.71; C -4.20 8.85 2.64; C -4.02 7.45 2.09; C -2.74 6.86 1.83; C -2.52 5.42 1.93; C -3.67 4.57 1.95; C -4.94 5.19 1.69; C -5.15 6.58 1.89"}}, {"copies": 3, "per_nm²": 1.8, "each_further_copy_eV": {"rev-vdW-DF2": -2.55, "r²SCAN+rVV10": -2.9, "optB88-vdW": -2.41, "RPBE": -0.36, "range": "2.54 eV, 124% of their mean size (0.49 eV without RPBE)", "signs": "agree"}, "mean_of_all_copies_eV": {"rev-vdW-DF2": -2.55, "r²SCAN+rVV10": -2.94, "optB88-vdW": -2.44, "RPBE": -0.5}, "in_rev-vdW-DF2": {"copies_by_their_bonds": {"C to 1 Ru (×6)": 2, "C to 1 Ru (×5)": 1}, "bonds_to_the_slab_Å": {"C–Ru": "2.16 to 2.52"}, "to_the_nearest_other_copy_Å": "3.48 to 3.67", "mean_bader_charge_e": -0.4, "work_function_eV": 3.6, "largest_move_of_a_slab_atom_Å": 0.14, "structure_Å": "C 1.46 3.65 2.81; C 1.52 2.16 2.48; C 0.22 1.46 2.20; C -1.02 2.17 2.13; C -2.24 1.46 1.85; C -2.15 0.04 1.62; C -0.98 -0.69 1.92; C 0.24 0.04 2.13; C 1.43 9.04 3.09; C 2.05 10.39 2.79; C 1.23 11.38 1.97; C 1.94 12.59 1.55; C 1.30 13.87 1.54; C -0.10 13.98 1.91; C -0.85 12.78 2.14; C -0.20 11.49 2.13; C 7.66 7.55 2.87; C 9.04 8.16 2.65; C 10.08 7.25 2.03; C 11.33 7.78 1.57; C 12.51 6.94 1.35; C 12.38 5.52 1.68; C 11.11 4.96 2.02; C 9.94 5.82 1.98"}}, {"copies": 4, "per_nm²": 2.4, "each_further_copy_eV": {"rev-vdW-DF2": -2.25, "r²SCAN+rVV10": -2.51, "optB88-vdW": -2.11, "RPBE": 0.13, "range": "2.64 eV, 151% of their mean size (0.40 eV without RPBE)", "signs": "differ, but only by RPBE's"}, "mean_of_all_copies_eV": {"rev-vdW-DF2": -2.47, "r²SCAN+rVV10": -2.84, "optB88-vdW": -2.36, "RPBE": -0.34}, "in_rev-vdW-DF2": {"copies_by_their_bonds": {"C to 1 Ru (×5)": 2, "C to 1 Ru (×5); C to 2 Ru": 1, "C to 1 Ru (×6)": 1}, "bonds_to_the_slab_Å": {"C–Ru": "2.14 to 2.53"}, "to_the_nearest_other_copy_Å": "3.29", "mean_bader_charge_e": -0.46, "work_function_eV": 3.4, "largest_move_of_a_slab_atom_Å": 0.12, "structure_Å": "C 12.21 3.53 4.20; C 11.65 3.37 2.79; C 11.61 4.66 2.02; C 10.43 5.49 1.99; C 10.53 6.93 1.92; C 11.79 7.50 1.53; C 12.93 6.68 1.30; C 12.82 5.25 1.52; C 2.65 7.80 4.30; C 2.16 7.39 2.90; C 3.22 6.70 2.09; C 4.33 7.45 1.57; C 5.62 6.80 1.36; C 5.75 5.40 1.56; C 4.60 4.58 1.94; C 3.32 5.26 2.07; C 1.83 1.92 3.69; C 1.41 1.92 2.21; C 1.00 0.52 1.78; C 2.06 -0.43 1.48; C 1.79 -1.84 1.77; C 0.45 -2.30 1.98; C -0.62 -1.32 1.92; C -0.31 0.06 2.08; C 3.75 11.96 3.51; C 3.51 12.01 1.99; C 2.05 12.28 1.69; C 1.11 11.22 2.00; C -0.29 11.52 2.11; C -0.73 12.90 2.15; C 0.20 13.93 1.84; C 1.59 13.61 1.54"}}, {"copies": 5, "per_nm²": 3.0, "each_further_copy_eV": {"rev-vdW-DF2": 2.33, "r²SCAN+rVV10": 2.37, "optB88-vdW": 1.99, "RPBE": 3.72, "range": "1.73 eV, 66% of their mean size (0.38 eV without RPBE)", "signs": "agree"}, "mean_of_all_copies_eV": {"r²SCAN+rVV10": -1.8, "optB88-vdW": -1.49, "RPBE": 0.47}, "in_rev-vdW-DF2": {"copies_by_their_bonds": {"C to 1 Ru": 1, "C to 1 Ru (×4)": 1, "C to 1 Ru (×6)": 1, "C to 1 Ru (×2); C to 2 Ru; H to 2 Ru": 1, "C to 1 Ru (×5)": 1}, "bonds_to_the_slab_Å": {"C–Ru": "2.13 to 2.52", "H–Ru": "1.84 to 1.93"}, "to_the_nearest_other_copy_Å": "3.18 to 3.57", "mean_bader_charge_e": -0.38, "work_function_eV": 3.34, "largest_move_of_a_slab_atom_Å": 0.17}}], "denser_layers": "The search stopped once further copies bound over 3.5 eV more weakly than a lone one on PET-MAD. Beyond 4 in the cell further copies are unbound against PhEt(g) in every method, so those rows are forced packings. A real layer may saturate well before that.", "lower_structures": ["In rev-vdW-DF2, with 5 in the cell, a start in which a copy broke up ended 0.68 eV a cell lower, so that layer is at best metastable."], "whether_the_methods_agree_on_further_copies": {"margin_eV": 0.05, "on_each_member's_sign": {"agree": 4, "disagree": 1}, "on_each_pair's_order": {"agree": 10, "disagree": 0}}, "run_times": ["a search for a fragment's layers with the learned potential PET-MAD (190 atoms): 4,506 s on 16 vCPUs (AMD EPYC).", "anneals by molecular dynamics, and relaxations with a learned potential, and not DFT, 5 runs (118 to 190 atoms): 36 to 137 s each on one shared H100.", "relaxations with a learned potential, and not DFT, 5 runs (118 to 190 atoms): 1 to 4 s each on one shared H100.", "rev-vdW-DF2 relaxation of a slab in our DFT code, 23 runs (100 to 190 atoms): 60 to 3,003 s each on 16 vCPUs (AMD EPYC).", "rev-vdW-DF2 single point on a slab in our DFT code, with a search for lower electronic states, 7 runs (100 to 190 atoms): 54 to 1,311 s each on 16 vCPUs (AMD EPYC).", "r²SCAN+rVV10 single point on a slab in our DFT code, with a search for lower electronic states, 6 runs (100 to 190 atoms): 425 to 695 s each on 16 vCPUs (AMD EPYC).", "optB88-vdW single point on a slab in our DFT code, with a search for lower electronic states, 6 runs (100 to 190 atoms): 84 to 122 s each on 16 vCPUs (AMD EPYC).", "RPBE single point on a slab in our DFT code, with a search for lower electronic states, 6 runs (100 to 190 atoms): 60 to 102 s each on 16 vCPUs (AMD EPYC, Intel Xeon)."]}